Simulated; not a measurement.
{"formula": "Bi0.75Sb0.25O2", "space_group": "C2/c", "property": "random alloy", "of": {"alloy": "Bi1-xSbxO2", "x": 0.25}, "method": {"name": "r²SCAN on a special quasirandom cell of 120 atoms, at 0 K and without the entropy of mixing; the gap is HSE06's without spin–orbit coupling, self-consistent on one k-point, plus what a dense mesh adds in the end members, and with degenerate band edges averaged", "program": "The DFT code, and icet 4.0 for the arrangement", "known_error": "In our tests on 31 oxides and halides of Zn, Cd, Ga, In, Ge, Sn or Sb, HSE06's gap was nearly always narrower than the measured one, by 0.55 eV on average."}, "notes": ["The distances are means over each shared site's 4 or 6 nearest atoms.", "Sb is spread evenly over 2 kinds of site, though real atoms may prefer one.", "The formation energy is relative to rhombohedral Bi, rhombohedral Sb and O₂ molecules.", "Coordinates of k are in the reciprocal axes of the conventional cell."], "caution": "Some of these results are doubtful; see the notes after them.", "structure": {"cell": {"a": 12.369, "b": 5.076, "c": 5.566, "beta": 106.32}, "sites": [[{"Bi": 0.75, "Sb": 0.25}, "4c", 0.25, 0.25, 0], [{"Bi": 0.75, "Sb": 0.25}, "4e", 0, 0.2241, 0.25], ["O", "8f", 0.0934, 0.0857, 0.9717], ["O", "8f", 0.1828, 0.4439, 0.6631]], "relaxed_in": "r²SCAN", "starting_structure": "one between the relaxed BiO2 and SbO2, both begun in the structure of BiO2, which is a measured one from the Crystallography Open Database"}, "values": {"band_gap_eV": 2.04, "band_gap_with_spin_orbit_eV": 2.04, "gap_type": null, "bowing_at_this_x_eV": null, "end_members_gaps_in_this_structure_eV": {"BiO2": 2.35, "SbO2": 3.52}, "mixing_energy_meV_per_atom": 1.4, "interaction_parameter_eV_per_shared_site": 0.023, "formation_energy_eV_per_atom": -1.198, "density_g_per_cm3": 8.68, "volume_Å3_per_atom": 13.98, "volume_above_vegards_law_percent": 0.3, "mean_nearest_neighbour_distances_Å": {"Bi–O": 2.16, "Sb–O": 2.04}}, "ground_state": {"method": "r²SCAN", "program": "dft", "energy_above_hull_meV_per_atom": 110}, "notes_on_the_results": {"notes": ["The valence top has only 20% of its weight near k = (0.12, 0.45, 0.22), unlike an end member's, so the gap counts as neither direct nor indirect. It may be narrower in a larger cell.", "The bowing has no value, since a band edge is unlike the end members'. Taken as they stand, the gaps would give 3.64 eV.", "That figure is of the gap from near k = (0.12, 0.45, 0.22) to near k = (0.33, 0, 0.17), which is 2.35 eV in BiO2 and 3.86 in SbO2.", "Among measured and predicted phases the hull is of BiO2 (C2/c) and BiSbO4 (C2/c), and lies 109 meV per atom below the end members in this structure, from which the mixing energy is taken.", "The structure is the supercell's average, in BiO2's symmetry, and the atoms lie up to 0.18 Å from its sites. A learned potential took the relaxation's first steps, and DFT finished it."]}, "run_times": {"this_property": ["r²SCAN single point, 8 runs (12 atoms): from 3 s (36 k-points) to 19 s (245 k-points) on 4 vCPUs, summing to 96 s.", "r²SCAN relaxation, 3 runs (12 atoms): from 14 s to 17 s (both of those: 60 k-points, 8 steps) on 4 vCPUs (AMD EPYC), summing to 46 s.", "r²SCAN relaxation (120 atoms, 2×2×2 k-mesh, 6 steps): 2.2 min on 16 vCPUs (AMD EPYC).", "r²SCAN single point with band energies, 6 runs (12 atoms): from 5 s (60 k-points, bands at 17 k-points) to 16 s (60 k-points, bands at 33 k-points) on 4 vCPUs, summing to 62 s.", "r²SCAN single point with band energies (12 atoms, 60 k-points, bands at 43 k-points): 3 s on one H100 GPU.", "r²SCAN single point with band energies, 2 runs: 11 s (12 atoms, 60 k-points, bands at 134 k-points) and 52 s (120 atoms, 1 k-point, bands at 6 k-points) on 16 vCPUs (AMD EPYC).", "r²SCAN+SOC single point with band energies, 3 runs (12 atoms): from 13 s (36 k-points, bands at 13 k-points) to 26 s (10 k-points, bands at 5 k-points) on 4 vCPUs (AMD EPYC), summing to 53 s.", "The learned potential PET-MAD, first guess at the structure, which DFT may not use (12 atoms): 10 s on 4 vCPUs (Intel Xeon).", "The learned potential PET-MAD, relaxations of the shaken end members, with the choice of their supercell (120 atoms): 46 s on 4 vCPUs (Intel Xeon).", "HSE06 single point with band energies, 4 runs (12 atoms, bands at 5 k-points): from 25 s (60 k-points) to 27 s (10 k-points) on 16 vCPUs (AMD EPYC), summing to 1.7 min.", "icet and the learned potential PET-MAD, search for a special quasirandom structure, and its relaxation to start DFT from (120 atoms): 55 s on 4 vCPUs (Intel Xeon).", "HSE06 single point with unfolded bands (120 atoms, 1 k-point, bands at 5 k-points): 84 min on 16 vCPUs (AMD EPYC).", "Together these used 24 vCPU-hours and 3 s of an H100.", "Of these, the runs added for a random alloy's supercell (methods run: r²SCAN, a learned potential, HSE06, r²SCAN+SOC) used 24 vCPU-hours and 3 s of an H100.", "A calculation may also rest on runs that weren't added for it.", "Its runs, timed or not, include those on its pure end members."]}}